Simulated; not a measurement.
{"series": "Rh on Mg's site in different crystals", "what_changes": "the host, in order of its band gap", "about": "These values are gathered from the members' own records, and the series may have further members that aren't given here. A pair of members is compared in the methods that have both. The methods disagree on it if two put it in opposite orders, each by more than any stated margin, and it's otherwise too close to tell if one is within that margin. Signs are counted likewise. A percentage is null where the mean size is within the margin. Agreement between methods doesn't show that they're right.", "quantities": [{"quantity": "the donor level, at which it stops being positive, in eV below the conduction-band bottom", "methods_and_checks": ["Each member is one guest atom in a supercell at one k-point, corrected for the cell's size, and usually by a larger cell in r²SCAN, which in narrow gaps has four. With VASP its structures were searched for in PBEsol and relaxed in r²SCAN, with rVV10 where that is named. The hybrids HSE06 and DD-RSH-CAM, in our DFT code, start mainly from those and from each other's, and r²SCAN's levels are set against HSE06's band edges, so the three aren't independent. Spin–orbit coupling is left out. Where an element has several sites, members may be on different ones. A value that isn't settled is left out, and the members' own records have further doubts. On 104 measured levels r²SCAN was 14% of the gap off on average, which passed our mark. It missed on 3d metals on a site and in Ge. On 105 measured levels HSE06 was 13% of the gap off on average, which passed our mark. It missed on 3d metals on a site, on interstitials and in Ge. On 98 measured levels DD-RSH-CAM was 16% of the gap off on average, which passed our mark. It missed on 3d metals on a site, on interstitials, in Ge, on single acceptors, on interstitial hydrogen and on 3d metals. The tests of the method as it's run here weren't blind: the calculation, and our rules for which values count, were refined after results on those cases had been seen, though nothing was fitted to them. In earlier blind tests against measurement, all three passed our mark on hydrogen and missed it on single donors, and r²SCAN passed it on 3d metals and missed it on single acceptors. A level in the gap is never negative, so the tally of signs says nothing here."], "members": [{"member": "MgZn7Se8 (F-43m)", "r²SCAN": 1.88, "HSE06": 2.13, "DD-RSH-CAM": 2.84}, {"member": "MgZn3Se4 (P-43m)", "r²SCAN": 1.98, "HSE06": 2.19, "DD-RSH-CAM": 2.95}, {"member": "Mg3CdTe4 (P-43m)", "r²SCAN+rVV10": 2.14, "HSE06": 2.37, "DD-RSH-CAM": 3.07}, {"member": "MgZnSe2 (P-4m2)", "r²SCAN+rVV10": 2.15, "HSE06": 2.36, "DD-RSH-CAM": 3.19}, {"member": "MgZnO2 (Pmc2_1)", "r²SCAN": 1.9, "HSE06": 2.08, "DD-RSH-CAM": 3.1}, {"member": "MgO (Fm-3m)", "r²SCAN": 2.68, "HSE06": 2.83, "DD-RSH-CAM": 3.72}, {"member": "MgAl2O4 (Fd-3m)", "r²SCAN": 4.69, "HSE06": 4.99, "DD-RSH-CAM": 6.18}, {"member": "MgF2 (P4_2/mnm)", "r²SCAN": 4.78, "HSE06": 4.82, "DD-RSH-CAM": 6.75}], "agreement": {"margin": 0.05, "all methods": {"on_each_member's_sign": {"agree": 8, "disagree": 0}, "on_each_pair's_order": {"agree": 23, "disagree": 2, "too_close_to_tell": 3}}, "DD-RSH-CAM against HSE06": {"on_each_member's_sign": {"agree": 8, "disagree": 0}, "on_each_pair's_order": {"agree": 23, "disagree": 2, "too_close_to_tell": 3}, "mean_difference": 1.0, "mean_absolute_difference_as_percent_of_the_mean_size": 33.8, "mean_absolute_difference_in_changes_between_members_as_percent_of_their_mean_size": 33.1}, "r²SCAN against HSE06": {"on_each_member's_sign": {"agree": 6, "disagree": 0}, "on_each_pair's_order": {"agree": 13, "disagree": 1, "too_close_to_tell": 1}, "mean_difference": -0.188, "mean_absolute_difference_as_percent_of_the_mean_size": 5.9, "mean_absolute_difference_in_changes_between_members_as_percent_of_their_mean_size": 7.0}, "r²SCAN+rVV10 against HSE06": {"on_each_member's_sign": {"agree": 2, "disagree": 0}, "on_each_pair's_order": {"agree": 0, "disagree": 0, "too_close_to_tell": 1}, "mean_difference": -0.22, "mean_absolute_difference_as_percent_of_the_mean_size": 9.3, "mean_absolute_difference_in_changes_between_members_as_percent_of_their_mean_size": null}}}, {"quantity": "the acceptor level, at which it turns negative, in eV above the valence-band top", "methods_and_checks": ["Each member is one guest atom in a supercell at one k-point, corrected for the cell's size, and usually by a larger cell in r²SCAN, which in narrow gaps has four. With VASP its structures were searched for in PBEsol and relaxed in r²SCAN, with rVV10 where that is named. The hybrids HSE06 and DD-RSH-CAM, in our DFT code, start mainly from those and from each other's, and r²SCAN's levels are set against HSE06's band edges, so the three aren't independent. Spin–orbit coupling is left out. Where an element has several sites, members may be on different ones. A value that isn't settled is left out, and the members' own records have further doubts. On 104 measured levels r²SCAN was 14% of the gap off on average, which passed our mark. It missed on 3d metals on a site and in Ge. On 105 measured levels HSE06 was 13% of the gap off on average, which passed our mark. It missed on 3d metals on a site, on interstitials and in Ge. On 98 measured levels DD-RSH-CAM was 16% of the gap off on average, which passed our mark. It missed on 3d metals on a site, on interstitials, in Ge, on single acceptors, on interstitial hydrogen and on 3d metals. The tests of the method as it's run here weren't blind: the calculation, and our rules for which values count, were refined after results on those cases had been seen, though nothing was fitted to them. In earlier blind tests against measurement, all three passed our mark on hydrogen and missed it on single donors, and r²SCAN passed it on 3d metals and missed it on single acceptors. A level in the gap is never negative, so the tally of signs says nothing here."], "members": [{"member": "MgZn7Se8 (F-43m)", "r²SCAN": 2.14, "HSE06": 2.11, "DD-RSH-CAM": 2.48}, {"member": "MgZn3Se4 (P-43m)", "r²SCAN": 2.16, "HSE06": 2.07, "DD-RSH-CAM": 2.48}, {"member": "Mg3CdTe4 (P-43m)", "r²SCAN+rVV10": 1.9, "HSE06": 1.75, "DD-RSH-CAM": 2.0}, {"member": "MgZnSe2 (P-4m2)", "r²SCAN+rVV10": 2.33, "HSE06": 2.26, "DD-RSH-CAM": 2.73}, {"member": "MgZnO2 (Pmc2_1)", "note": "None was found in HSE06. None is counted, though there may be one, in r²SCAN.", "DD-RSH-CAM": 5.6}, {"member": "MgO (Fm-3m)", "r²SCAN": 4.56, "HSE06": 4.46, "DD-RSH-CAM": 5.57}, {"member": "MgAl2O4 (Fd-3m)", "r²SCAN": 5.48, "HSE06": 5.33, "DD-RSH-CAM": 6.87}, {"member": "MgF2 (P4_2/mnm)", "r²SCAN": 6.66, "HSE06": 6.68, "DD-RSH-CAM": 9.59}], "agreement": {"margin": 0.05, "all methods": {"on_each_member's_sign": {"agree": 7, "disagree": 0}, "on_each_pair's_order": {"agree": 20, "disagree": 0, "too_close_to_tell": 1}}, "HSE06 against DD-RSH-CAM": {"on_each_member's_sign": {"agree": 7, "disagree": 0}, "on_each_pair's_order": {"agree": 20, "disagree": 0, "too_close_to_tell": 1}, "mean_difference": -1.01, "mean_absolute_difference_as_percent_of_the_mean_size": 22.3, "mean_absolute_difference_in_changes_between_members_as_percent_of_their_mean_size": 31.8}, "r²SCAN against DD-RSH-CAM": {"on_each_member's_sign": {"agree": 5, "disagree": 0}, "on_each_pair's_order": {"agree": 9, "disagree": 0, "too_close_to_tell": 1}, "mean_difference": -1.2, "mean_absolute_difference_as_percent_of_the_mean_size": 22.2, "mean_absolute_difference_in_changes_between_members_as_percent_of_their_mean_size": 33.7}, "r²SCAN+rVV10 against DD-RSH-CAM": {"on_each_member's_sign": {"agree": 2, "disagree": 0}, "on_each_pair's_order": {"agree": 1, "disagree": 0}, "mean_difference": -0.25, "mean_absolute_difference_as_percent_of_the_mean_size": 10.6, "mean_absolute_difference_in_changes_between_members_as_percent_of_their_mean_size": 41.1}}}, {"quantity": "formation energy from the elements at 0 K, with the Fermi level in mid-gap, in eV", "methods_and_checks": ["The guest comes from its element at 0 K, and any atom that it replaces returns to its own, so no compound limits their chemical potentials. The Fermi level is in the middle of HSE06's gap, and each method has its own lowest charge there. The elements have r²SCAN's structures and magnetic orders in each method, but for weak moments and moves worth under 0.05 eV, and any change that r²SCAN found in a larger supercell is added in each. Unless it's noted otherwise, the r²SCAN and rev-vdW-DF2 values are VASP's, shifted by our DFT code's difference from it on single points in r²SCAN. The HSE06 value comes from the same code and supercells as its levels, with no dispersion forces. The rev-vdW-DF2 value comes from single points in VASP on r²SCAN's structures and spins, at each charge within 0.5 eV of the lowest in r²SCAN. HSE06's and rev-vdW-DF2's formation energies haven't been checked against measurements."], "members": [{"member": "MgZn7Se8 (F-43m)", "note": "HSE06's value rests on elemental Rh, and a hybrid is poorly suited to a metal with partly filled d bands.", "r²SCAN": 3.55, "HSE06": 2.94, "rev-vdW-DF2": 3.78}, {"member": "MgZn3Se4 (P-43m)", "note": "HSE06's value rests on elemental Rh, and a hybrid is poorly suited to a metal with partly filled d bands.", "r²SCAN": 3.58, "HSE06": 2.96, "rev-vdW-DF2": 3.82}, {"member": "Mg3CdTe4 (P-43m)", "note": "HSE06's value rests on elemental Rh, and a hybrid is poorly suited to a metal with partly filled d bands.", "r²SCAN+rVV10": 3.28, "HSE06": 2.59, "rev-vdW-DF2": 3.39}, {"member": "MgZnSe2 (P-4m2)", "note": "HSE06's value rests on elemental Rh, and a hybrid is poorly suited to a metal with partly filled d bands.", "r²SCAN+rVV10": 3.77, "HSE06": 3.02, "rev-vdW-DF2": 3.92}, {"member": "MgZnO2 (Pmc2_1)", "note": "The charge in mid-gap is +1 in r²SCAN, 0 in HSE06, +1 in rev-vdW-DF2. HSE06's value rests on elemental Rh, and a hybrid is poorly suited to a metal with partly filled d bands.", "r²SCAN": 6.32, "HSE06": 5.75, "rev-vdW-DF2": 6.51}, {"member": "MgO (Fm-3m)", "note": "HSE06's value rests on elemental Rh, and a hybrid is poorly suited to a metal with partly filled d bands.", "r²SCAN": 5.3, "HSE06": 4.75, "rev-vdW-DF2": 5.39}, {"member": "MgAl2O4 (Fd-3m)", "note": "HSE06's value rests on elemental Rh, and a hybrid is poorly suited to a metal with partly filled d bands.", "r²SCAN": 6.93, "HSE06": 6.22, "rev-vdW-DF2": 7.47}, {"member": "MgF2 (P4_2/mnm)", "note": "The charge in mid-gap is 0 in r²SCAN, 0 in HSE06, +1 in rev-vdW-DF2. HSE06's value rests on elemental Rh, and a hybrid is poorly suited to a metal with partly filled d bands.", "r²SCAN": 7.79, "HSE06": 7.04, "rev-vdW-DF2": 8.11}], "agreement": {"margin": 0.1, "all methods": {"on_each_member's_sign": {"agree": 8, "disagree": 0}, "on_each_pair's_order": {"agree": 25, "disagree": 0, "too_close_to_tell": 3}}, "rev-vdW-DF2 against HSE06": {"on_each_member's_sign": {"agree": 8, "disagree": 0}, "on_each_pair's_order": {"agree": 25, "disagree": 0, "too_close_to_tell": 3}, "mean_difference": 0.89, "mean_absolute_difference_as_percent_of_the_mean_size": 20.2, "mean_absolute_difference_in_changes_between_members_as_percent_of_their_mean_size": 10.7}, "r²SCAN against HSE06": {"on_each_member's_sign": {"agree": 6, "disagree": 0}, "on_each_pair's_order": {"agree": 14, "disagree": 0, "too_close_to_tell": 1}, "mean_difference": 0.635, "mean_absolute_difference_as_percent_of_the_mean_size": 12.8, "mean_absolute_difference_in_changes_between_members_as_percent_of_their_mean_size": 4.6}, "r²SCAN+rVV10 against HSE06": {"on_each_member's_sign": {"agree": 2, "disagree": 0}, "on_each_pair's_order": {"agree": 1, "disagree": 0}, "mean_difference": 0.72, "mean_absolute_difference_as_percent_of_the_mean_size": 25.7, "mean_absolute_difference_in_changes_between_members_as_percent_of_their_mean_size": 14.0}}}]}